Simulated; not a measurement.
{"formula": "K3Mg20In14", "space_group": "Pm-3m", "property": "optical response and colour of a metal", "method": {"name": "r²SCAN", "program": "dft", "known_error": "In our tests on 21 metals, its reflectance near 633 nm missed the measured one by 4 percentage points in the median, but by 19 to 28 in copper, TiN and AuAl₂, and in an earlier test by 38 in VN."}, "notes": ["The spectrum is that of independent particles, without local fields or spin–orbit coupling. The free electrons' damping isn't calculated, but taken as 0.1 eV. The transitions between bands are smeared by 0.1 eV, and their lifetimes, which would smooth peaks and dips, are left out.", "A reflectance is a flat surface's at normal incidence, and the colour is that of its mirror reflection in daylight. They and ε are means over polarisations. The film is free-standing and has that mean ε, and the sunlight is AM1.5G. The sphere is far smaller than the wavelength, and a value for a range is a mean over photon energy.", "The lowest plasmon is taken as the first energy at which ε₁ rises through zero with an ε₂ under 2, or under 5 if that zero is sharp. The strongest peak of energy loss can lie far higher. Over 8 eV ε₁ often grazes zero, so the plasmon can be many eV wide, and another zero could have counted. Its energy hasn't been tested against measurement."], "values": {"unscreened_plasma_energy_of_free_electrons_eV": 2.45, "lowest_plasmon_eV": 11.01, "interband_onset_eV": null, "reflectance_percent": {"450 nm": 73, "550 nm": 72, "633 nm": 67, "650 nm": 66}, "permittivity_at_633_nm": {"ε1": -4.6, "ε2": 43}, "interband_ε2": {"0.5 eV": 76, "0.75 eV": 43, "1 eV": 37, "1.25 eV": 33, "1.5 eV": 35, "2 eV": 42, "3 eV": 12, "5 eV": 1.8}, "plasmonic_quality_−ε1/ε2_at_633_nm": 0.11, "colour_CIELAB": {"L*": 87, "a*": -2, "b*": -2, "C*": 3}, "sunlight_absorbed_by_an_opaque_piece_percent": 34, "daylight_through_a_10_nm_film_percent": 11, "absorption_of_a_small_sphere_in_water_um2_per_um3": {"400 to 700 nm": 8.7, "700 to 1350 nm": 3.4}, "mean_interband_ε2_from_800_to_2500_nm": 41}, "structure": {"cell": {"a": 9.738}, "sites": [["K", "3c", 0, 0.5, 0.5], ["Mg", "8g", 0.3256, 0.3256, 0.3256], ["Mg", "12i", 0, 0.2361, 0.2361], ["In", "1a", 0, 0, 0], ["In", "1b", 0.5, 0.5, 0.5], ["In", "12j", 0.5, 0.1514, 0.1514]], "relaxed_in": "r²SCAN", "starting_structure": "a measured one from the Crystallography Open Database"}, "ground_state": {"method": "r²SCAN", "program": "dft", "energy_above_hull_meV_per_atom": 0, "magnetic_order": "none"}, "notes_on_the_results": {"notes": ["The mean ε₁ first rises through zero at 0.24 eV, but with an ε₂ of 134 that is too damped to count as a plasmon. The lowest zero that is sharp, or has little loss, is the plasmon at 11.01 eV.", "Up to 8 eV, the mean ε₂ of the transitions between bands has a local peak of 44 at 1.8 eV. It is already over 1 at 0.3 eV, the lowest energy that is looked at, so no onset is given. A clear window, in which it stays under 1 just above the plasmon, is looked for only where the plasmon lies under 5 eV.", "The absorption of a small sphere of it in water has no strong, clear peak between 0.5 and 5 eV, but rises to 186 μm² per μm³ by 5 eV. The sphere's plasmon needs ε₁ near −3.5 and a small ε₂."]}, "run_times": {"this_property": ["r²SCAN single point with independent-particle optics (37 atoms, 5×5×5 k-mesh, 459 bands, k·p interpolation between the k-points): 1.7 min on 16 vCPUs (Intel Xeon)."]}}